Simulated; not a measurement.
{"formula": "Sr2PtAlO6", "space_group": "P-1", "property": "orbital make-up of the electronic states", "method": {"name": "r²SCAN, with Löwdin's projections of the states", "program": "our DFT code", "known_error": "In our tests on 61 crystals, our DFT code and VASP agreed within 0.05 eV on a centre and 1 point on a share nine times in ten, but another choice of orbitals often changes a share by 10 to 60% of itself, and typically moves a centre by 0.1 eV, or by 0.3 for an early metal's d and 0.7 for a metal's p."}, "notes": ["Our DFT code projects the states on free atoms' orbitals, made orthogonal by Löwdin's method, and our own script averages over energy, so counts and shares are approximate.", "A shell's centre is the mean energy of the middle 80% of its filled states, over all its element's atoms, and its marks are the means around their 10% and 90% points. Its count includes its share of the bonds, so a formally empty shell has one too.", "What a shell has below the lowest energy that is counted, as in the 2s bands of N, O and F, is left out, so its count can be short.", "Energies are from the Fermi level, and states are counted down to −12 eV. A shell may have gaps between its marks, so its centre is a mean and needn't be a level. Weight in a distant band can pull a mark far out, and the centre too.", "Densities of states are of both spins, and are converged to about 5%, except beside narrow peaks and in dips. Those at the Fermi level are averaged over about 0.1 eV, so beside a steep edge they take in its tail.", "The rest of the states lies in shells that aren't named, such as most elements' outer s, or in no orbital, as between the atoms. Most metals' empty p shells aren't projected on, so their neighbours' counts and shares take in part of that weight.", "The empty d shell of Sr is projected on for the shares, and not for the counts.", "The d shell of Sr is wide enough to take in part of the neighbours' states, so its weight at the Fermi level can be too high.", "These states are calculated without spin–orbit coupling, which would split Pt 5d.", "The remaining notes are on the crystal's structure and ground state.", "The crystal's structure is within 0.1 Å of space group C2/m."], "structure": {"cell": {"a": 5.455, "b": 5.457, "c": 5.458, "alpha": 60.03, "beta": 60.21, "gamma": 60.09}, "sites": [["Sr", "2i", 0.2499, 0.2499, 0.2502], ["Pt", "1a", 0, 0, 0], ["Al", "1h", 0.5, 0.5, 0.5], ["O", "2i", 0.2364, 0.2739, 0.7342], ["O", "2i", 0.2477, 0.7605, 0.7295], ["O", "2i", 0.2812, 0.7479, 0.2295]], "relaxed_in": "r²SCAN", "starting_structure": "a calculated one from the Alexandria database"}, "values": {"filled_shells": {"Pt 5d": {"electrons_per_atom": 7.3, "centre_eV": -4.81, "lower_mark_eV": -7.0, "upper_mark_eV": -0.4}, "Al 3p": {"electrons_per_atom": 0.6, "centre_eV": -5.04, "lower_mark_eV": -7.0, "upper_mark_eV": -1.8}, "O 2p": {"electrons_per_atom": 5.1, "centre_eV": -2.95, "lower_mark_eV": -6.4, "upper_mark_eV": -0.8}}, "states_at_the_fermi_level_per_eV_per_atom": 0.49, "mean_states_per_eV_per_atom_in_ranges_from_the_fermi_level": {"−1.5 to 0 eV": 0.61, "−0.3 to 0 eV": 0.52, "0 to 0.3 eV": 0.33, "0 to 1.5 eV": 0.067}, "shares_at_the_fermi_level_percent": {"O 2p": 65, "Pt 5d": 31, "Sr 4d": 3, "the rest": 2}, "states_at_the_fermi_level_per_eV_per_atom_of_its_element": {"Sr 4d": 0.069, "Pt 5d": 1.53, "Al 3p": 0.009, "O 2p": 0.53}}, "ground_state": {"method": "r²SCAN", "program": "our DFT code", "energy_above_hull_meV_per_atom": 6, "magnetic_order": "none"}, "notes_on_the_results": {"notes": ["Within 1.5 eV of the Fermi level the density of states, per eV and atom and averaged over about 0.1 eV, is highest (0.85) at the lower end of that range. Within 1.5 eV of the Fermi level it is lowest (0.000) at +1.05 eV.", "The remaining notes are on the crystal's structure and ground state.", "Spin–orbit coupling takes the ground state's density of states at the Fermi level from 0.49 to 0.33 per eV per atom."]}, "run_times": {"this_property": ["Our DFT code, r²SCAN single point with density of states, 2 runs (10 atoms, 8×8×8 k-mesh, 15×15×15 k-mesh for the density of states): 56 to 62 s each on 16 vCPUs (AMD EPYC).", "Of these, the runs added for the analysis of the shells (methods run: r²SCAN) used 17 vCPU-minutes.", "Of these, the runs added for the analysis of the Fermi level (methods run: r²SCAN) used 15 vCPU-minutes.", "A calculation may also rest on runs that weren't added for it."]}}